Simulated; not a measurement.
{"formula": "SnO2", "space_group": "P4_2/mnm", "property": "the gap and the moments in a hybrid functional", "method": {"name": "a hybrid functional, starting from the crystal as relaxed in r²SCAN", "program": "dft", "settings": {"hybrid": "r2SCANh"}, "run_in": "r²SCANh", "as_run": ["The DFT code calculated the crystal as relaxed in r²SCAN, with no atom moved, in r²SCANh, which has 10% exact exchange at every range, with the rest of exchange and correlation from r²SCAN."], "in_general": "Bands and any moments are made self-consistent in the hybrid from the ground state's magnetic order, with atoms held and without spin–orbit coupling. The less a crystal screens, the more exact exchange it needs. In our tests against 125 nonmagnetic solids' measured gaps, HSE06 was mostly nearer where PBE0 gave under 5 eV, which averaged 0.5 too wide. PBE0 was nearer above. Beyond 6.5 eV both fell short. The DFT code gives the levels and the moments, and our own scripts find the band edges among them."}, "notes": ["The DFT code calculated the crystal as relaxed in r²SCAN, with no atom moved, in r²SCANh, which has 10% exact exchange at every range, with the rest of exchange and correlation from r²SCAN."], "structure": {"cell": {"a": 4.76, "c": 3.201}, "sites": [["Sn", "2a", 0, 0, 0], ["O", "4f", 0.3059, 0.3059, 0]], "relaxed_in": "r²SCAN", "starting_structure": "a measured one from the Crystallography Open Database"}, "values": {"band_gap_by_r²SCANh_in_eV": 2.65}, "notes_on_the_results": {"notes": ["Band gap (r²SCANh): 2.65 eV, direct, at Γ. r²SCAN's own gap is 1.77 eV, and direct."]}, "run_times": {"this_calculation": ["r²SCANh single point (6 atoms, 175 k-points): 9 s on 16 vCPUs (Intel Xeon)."]}}